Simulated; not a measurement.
{"formula": "Sc3P", "space_group": "Pnma", "property": "surface energy and work function", "of": {"face": "(0 1 0)", "termination": "Sc, with ScP at 1.68 Å beneath it as cut"}, "method": {"name": "r²SCAN on a slab", "program": "dft", "known_error": "In our r²SCAN tests, work functions were 0.2 eV too low on average and up to 0.7 (37 faces of 16 crystals), and five elements' mean surface energies within 21% of measurement; compounds' are untested."}, "notes": ["The surface stress is rough: in our test on one face of a metal, it went from 0.8 to 1.9 N/m with the mesh and the thickness.", "The cut breaks 35.8 Sc–Sc (3.06 to 3.24 Å) and 10.2 Sc–P (2.86 Å) bonds per nm², for the two new faces together.", "The slab is bare and stoichiometric. A learned potential (PET-OMat) chose its cut and starting positions, from which r²SCAN relaxed it. A reconstruction may have been missed, and no other thickness was tried."], "structure": {"cell": {"a": 6.788, "b": 8.436, "c": 5.767}, "sites": [["Sc", "4c", 0.0268, 0.25, 0.1419], ["Sc", "8d", 0.1752, 0.0505, 0.6503], ["P", "4c", 0.3734, 0.25, 0.9279]], "relaxed_in": "r²SCAN", "starting_structure": "a calculated one from the Materials Project", "slab": {"atoms": 32, "thickness_A": 16.9, "surface_cell": {"a": 5.77, "b": 6.79, "gamma": 90.0}}}, "values": {"surface_energy_J_per_m2": 1.57, "work_function_eV": 3.24, "tensile_surface_stress_averaged_over_directions_N_per_m": 1.4, "outer_atoms_move_out_from_slab_middle_A": {"Sc": -0.16}}, "ground_state": {"method": "r²SCAN", "program": "dft", "energy_above_hull_meV_per_atom": 0, "magnetic_order": "none"}, "run_times": {"this_property": ["The learned potential PET-OMat, first guess at the structure, which DFT may not use (16 atoms): 12 s on 4 vCPUs (AMD EPYC).", "The learned potential PET-OMat, screening and relaxations of candidate slabs, 4 runs (at most 112 atoms): from 34 s (1 face) to 3.5 min (13 faces) on 16 vCPUs, summing to 5.8 min.", "r²SCAN relaxation in a fixed cell, 6 runs (cell with vacuum): from 43 s (32 atoms, 42 k-points, 4 steps) to 4.1 min (64 atoms, 20 k-points, 6 steps) on 16 vCPUs (AMD EPYC), summing to 8.6 min.", "r²SCAN single point, 10 runs: from 24 s (16 atoms, 640 k-points) to 3.0 min (64 atoms, 35 k-points, cell with vacuum) on 16 vCPUs (AMD EPYC), summing to 9.0 min.", "Together these used 6.3 vCPU-hours.", "These runs were for 6 cuts of its faces together."]}}